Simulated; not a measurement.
{"formula": "Y2FeAl4Ge2", "space_group": "I4/mmm", "property": "altermagnetism and spin splitting", "method": {"name": "r²SCAN", "program": "dft", "known_error": "Its classing of a given order agreed with a second analysis for all 137 antiferromagnets in our tests, so it is as sure as the calculated order and structure."}, "notes": ["In the calculated order, spins are opposed in all of the Fe–Fe pairs at 4.13 Å and in none at 5.84 Å. The real crystal's pattern can be another.", "The remaining notes are on the crystal's structure and ground state.", "r²SCAN can give a metal moments that are too large, or that the real one lacks, and can choose the wrong order."], "values": {"is_altermagnet": false, "largest_spin_moment_within_a_sphere_μB": 1.18}, "structure": {"cell": {"a": 4.13, "c": 19.572}, "sites": [["Y", "4e", 0, 0, 0.1835], ["Fe", "2a", 0, 0, 0], ["Al", "8g", 0, 0.5, 0.0656], ["Ge", "4e", 0, 0, 0.3364]], "relaxed_in": "r²SCAN", "starting_structure": "a calculated one from the Materials Cloud three-dimensional crystals database, as copied in the data set Massive Atomic Diversity"}, "ground_state": {"method": "r²SCAN", "program": "dft", "energy_above_hull_meV_per_atom": 0, "magnetic_order": "antiferromagnetic"}, "notes_on_the_results": {"notes": ["It isn't an altermagnet, since a translation takes one spin's atoms to the other's, which makes the two spins' bands the same at every k-point. None of the orders that were searched is one."]}}